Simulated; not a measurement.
{"formula": "SiO2", "space_group": "P4_32_12", "property": "dielectric response", "method": {"name": "r²SCAN perturbation theory, at 0 K", "program": "dft", "known_error": "In our tests against measurements, in r²SCAN, electronic permittivities of main-group and closed-shell compounds were typically 4% too high (65 crystals), and static ones under 20 were 4% off (85, mostly measured at room temperature)."}, "notes": ["The indices and the reflectance, at normal incidence, hold well below the gap and above the vibrations, and the polarisability is by Clausius and Mossotti's relation. A single permittivity is a mean over directions, and the single index and the reflectance follow from the mean electronic permittivity. The principal indices are listed lowest first, and the birefringence is their spread.", "Tensors have x along a and y in the plane of a and b, and a Born tensor is that of the atom at its site's listed position, with a row for each direction of the field. An element's sites are numbered in the structure's order.", "The listed frequencies are harmonic, at Γ and transverse, with each degenerate set given once. Stability away from Γ wasn't calculated.", "The remaining notes are on the crystal's structure and ground state.", "A real form can lie above another if it is made at high pressure or temperature. DFT can also misrank two forms, as r²SCAN puts rutile above anatase, and hcp Co above bcc.", "The gap in r²SCAN is typically 20 to 30% too narrow, by our tests."], "caution": "Some of these results are doubtful; see the notes after them.", "values": {"static_permittivity": 4.35, "electronic_permittivity": 2.27, "ionic_permittivity": 2.07, "refractive_index": 1.51, "principal_refractive_indices": [1.502, 1.511, 1.511], "birefringence": 0.01, "reflectance_below_the_gap": 0.041, "electronic_polarisability_Å3_per_formula_unit": 2.9, "static_permittivity_tensor": [[4.5, 0, 0], [0, 4.5, 0], [0, 0, 4.05]], "electronic_permittivity_tensor": [[2.28, 0, 0], [0, 2.28, 0], [0, 0, 2.25]], "born_charges_e": [{"site": "Si1", "mean": 3.37, "tensor": [[3.52, 0.07, -0.14], [0.07, 3.52, 0.14], [-0.28, 0.28, 3.07]]}, {"site": "Si2", "mean": 3.41, "tensor": [[3.28, -0.14, 0.06], [-0.14, 3.53, -0.16], [0.11, 0, 3.41]]}, {"site": "O1", "mean": -1.7, "tensor": [[-2.01, -0.18, 0.92], [-0.18, -1.11, 0.14], [0.88, 0.16, -1.97]]}, {"site": "O2", "mean": -1.69, "tensor": [[-2.89, 0.16, -0.01], [0.17, -1.1, 0], [-0.16, 0.01, -1.08]]}, {"site": "O3", "mean": -1.7, "tensor": [[-1.2, -0.32, -0.23], [-0.31, -2.02, -0.92], [-0.22, -0.84, -1.89]]}], "infrared_active_frequencies_cm-1": [31, 36, 58, 111, 121, 156, 181, 209, 262, 299, 314, 316, 337, 359, 360, 397, 399, 415, 417, 424, 435, 514, 539, 617, 671, 772, 778, 802, 814, 818, 1098, 1101, 1102, 1105, 1115, 1204, 1208, 1211, 1244], "permittivity_that_each_adds": [0.07, 0.0, 0.0, 0.0, 0.02, 0.01, 0.0, 0.0, 0.0, 0.0, 0.0, 0.0, 0.03, 0.0, 0.0, 0.15, 0.05, 0.08, 0.7, 0.0, 0.09, 0.0, 0.18, 0.0, 0.0, 0.0, 0.02, 0.0, 0.0, 0.01, 0.0, 0.18, 0.25, 0.16, 0.01, 0.0, 0.03, 0.0, 0.0], "other_optical_frequencies_cm-1": [13, 33, 100, 112, 147, 185, 201, 205, 220, 242, 279, 308, 308, 308, 375, 378, 385, 397, 417, 420, 423, 452, 463, 598, 674, 679, 685, 779, 783, 790, 797, 1097, 1105, 1106, 1107, 1115, 1204, 1206, 1212, 1235], "highest_polar_longitudinal_frequency_cm-1": 1285}, "measured": ["Measured on SiO2 (amorphous): electronic permittivity 2.25.", "Measured on SiO2 (α-quartz, P3121): electronic permittivity 2.4.", "Measured on SiO2 (rutile (stishovite), P42/mnm): highest zone-centre phonon 967 cm⁻¹ (Raman scattering).", "Measured on SiO2 (P42/mnm): highest zone-centre phonon 966.2 cm⁻¹ (Raman).", "Measured on SiO2 (quartz, P3121): refractive index 1.544 (at 589 nm, birefringent).", "Measured on SiO2 (amorphous, fused silica): refractive index 1.45 (visible).", "Measured on SiO2 (tridymite): refractive index 1.47 (average).", "Measured on SiO2 (phase not stated): size of the birefringence 0.009.", "Measured on SiO2 (quartz, P3121): size of the birefringence 0.009 (amethyst quartz).", "Measured on SiO2 (quartz, P3121): size of the birefringence 0.009 (approximate value).", "Measured on SiO2 (amorphous): static permittivity 3.9 (298 K).", "Measured on SiO2 (phase not stated): static permittivity 3.9.", "Measured on SiO2 (amorphous, quartz glass): static permittivity 3.8."], "structure": {"cell": {"a": 7.527, "c": 8.645}, "sites": [["Si", "4a", 0.085, 0.085, 0], ["Si", "8b", 0.1194, 0.6749, 0.999], ["O", "8b", 0.0576, 0.3753, 0.404], ["O", "8b", 0.1191, 0.8836, 0.4521], ["O", "8b", 0.1359, 0.2057, 0.1469]], "relaxed_in": "r²SCAN", "starting_structure": "a measured one from the Crystallography Open Database"}, "ground_state": {"method": "r²SCAN", "program": "dft", "energy_above_hull_meV_per_atom": 11, "magnetic_order": "none"}, "notes_on_the_results": {"notes": ["Of the 2.07 that the ions add to the mean permittivity, 0.70 comes from the vibration at 417 cm⁻¹ (kinetic energy 74% O and 26% Si), 0.25 from that at 1102 cm⁻¹ (77% O and 23% Si) and 0.18 from that at 1101 cm⁻¹ (77% O and 23% Si). The lowest vibration that adds 0.1 or more is at 397 cm⁻¹ (60% O and 40% Si), and adds 0.15. The polar vibrations' mean frequency, weighted by what each adds and taken over inverse squares, is 485 cm⁻¹. That leaves out those under 156 cm⁻¹, which together add only 0.10.", "The lowest optical vibration's kinetic energy is 75% O and 25% Si, and the highest one's 79% O and 21% Si.", "The lowest frequency is too near zero to tell whether the crystal would distort, since for such a vibration a real one under 20 cm⁻¹ can't be told from an imaginary one.", "In this method a strain lowers the structure's energy, so it is mechanically unstable, and these values are for it undistorted.", "The remaining notes are on the crystal's structure and ground state.", "The crystal lies 11 meV per atom above another structure of this formula, a measured one (COD 9005017) in space group P3_221."]}, "run_times": {"this_property": ["r²SCAN DFPT Γ-point phonons, permittivity and Born charges with their ground state (36 atoms, 3×3×3 k-mesh): 9.3 min on 16 vCPUs (AMD EPYC)."]}}